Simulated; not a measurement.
{"title": "Diffusion of V through Mo₂C, by Mo vacancies", "series": ["Guests in Mo₂C, on the Mo site", "V in conducting carbides, on a metal's site"], "method": "Plane-wave PAW DFT in our DFT code, in a neutral periodic cell of the ideal crystal, of fixed size, at 0 K, with no zero-point energy or spin–orbit coupling. The learned potential PET-OMat-S 1.0 proposed starting structures, and gives none of the values. r²SCAN relaxed them with quicker settings: a 2×2×2 k-mesh, a smearing of 0.2 eV, coarser grids, larger cores for a host's late metals, and plane waves that fade out around 390 eV. r²SCAN's energies are single points at those structures, on a 6×6×5 mesh (interpolated from a coarser one) with that cutoff at 450 eV and a search for lower electronic and magnetic states, and are extrapolated from a smearing of 0.1 eV to none. PBEsol, RPBE and optB86b-vdW gave single points on the coarse mesh, with spin only where r²SCAN has moments and with those structures stretched to each one's own lattice, and take r²SCAN's correction for the mesh.", "search": "The potential found 49 forms and tried 181 paths between them. r²SCAN then made 26 relaxations, screened the saddles that could matter by single points, and made 19 climbing-image elastic bands, from bent starts. No saddle's vibrations were calculated. The search allows one vacancy, within 5.6 Å of the guest, and at most one host atom on a wrong site, so it leaves out clusters of vacancies. This is diffusion through the perfect lattice, while in a real film grain boundaries are often much faster.", "definitions": "The migration barrier is the highest saddle of the lowest path found on which the guest can travel without end, over the defect's lowest form. The pair has to travel as a whole, so the vacancy must also get round the guest, or leave it and come back. A binding energy is positive where the two attract. The activation energies are the highest saddle over the lone guest on its site, with and without the cost of making the vacancy, and hold at low temperature while few guests are paired. But where a vacancy costs less than the binding energy, most guests on these sites are paired in equilibrium, so the one with equilibrium vacancies counts from the pair, and equals the migration barrier. Clusters aren't allowed for. A guest that prefers another sort of site has to pay that difference too. A removed host atom goes to a reservoir at either of two limits. Each is where the host meets that pure element (body-centred cubic Mo; diamond) or, if that comes first, where the other element's vacancies cost nothing. Each method has its own limits, which are named as in r²SCAN. These are outer bounds, which ignore antisites, the host's other compounds and any that the guest would form. A relaxation volume is by how much the defect would swell the crystal at a fixed shape (which the bulk modulus also assumes), and directions are on the conventional cell's three axes.", "known_errors": "Against measurements, the main method's activation energies with equilibrium vacancies, taken at a pure element's chemical potential or midway between the two and not at these records' narrower limits, were 51% off on average (2.25 eV, and at worst 101% too high, for Mo in MoSi₂) for 10 cases in TiC, ZrC, NbC, NiAl, MoSi₂, TiSi₂, CoSi₂ and TiN, and 9 were too high. That misses our mark for the values. The other functionals erred alike. The cell's size and the search's limits explain a part. The rest, which wasn't tested, is probably that real samples are off stoichiometry, and diffuse by clusters of defects or along boundaries. So diffusion in a real film may be many decades faster. The barrier wasn't checked apart from the other terms. In tests, a final mesh 1.6 times as dense moved 9 barriers by 0.01 eV on average (0.4% of their size, and 0.03 eV at most), and 21 vacancies' formation energies by 0.03 eV on average (1.4% of their size, and 0.13 eV at most). Cells of twice the size moved 14 barriers by 0.09 eV on average (3.0% of their size, and 0.39 eV at most), and 12 vacancies' formation energies by 0.07 eV on average (2.3% of their size, and 0.29 eV at most). VASP in our DFT code's place moved 7 barriers by 0.01 eV on average (0.3% of their size, and 0.02 eV at most), and 4 vacancies' formation energies by 0.01 eV on average (0.3% of their size, and 0.02 eV at most). The search can miss a lower path or form. Of 53 routes that a test searched again, twice as hard and with other potentials, 4 ended with a saddle or a resting form over 0.1 eV lower, and 2 with one that much higher, by up to 23% of the barrier. Binding energies are less sure in proportion. The denser mesh moved 7 of them by 0.03 eV on average (9% of their size, and 0.06 eV at most), and the larger cells moved 10 by 0.04 eV (10%, and 0.14 eV at most).", "doubts": ["Some of these results are doubtful; see the notes after them."], "host": {"name": "Mo₂C", "structure": "anti-α-PbO₂ type", "space_group": "Pbcn (60)", "r²SCAN lattice constants, Å": [4.725, 6.052, 5.209], "r²SCAN bulk modulus, GPa": 308, "supercell": "144 sites, at least 12.05 Å from their images", "formation energy, eV per atom": {"r²SCAN": -0.17, "PBEsol": -0.2, "RPBE": -0.18, "optB86b-vdW": -0.19}, "r²SCAN mean Bader charges, e": {"Mo": 0.8, "C": -1.61}, "r²SCAN chemical potentials, in eV from the pure elements'": {"Mo-rich": {"Mo": 0.0, "C": -0.51}, "C-rich": {"Mo": -0.25, "C": 0.0}}}, "values": {"migration barrier, eV": {"r²SCAN": 2.51, "PBEsol": 2.66, "RPBE": 2.52, "optB86b-vdW": 2.51}, "vacancy's formation energy, eV": {"against pure Mo": {"r²SCAN": 2.52, "PBEsol": 2.93, "RPBE": 2.46, "optB86b-vdW": 2.77}, "Mo-rich": {"r²SCAN": 2.52, "PBEsol": 2.93, "RPBE": 2.46, "optB86b-vdW": 2.77}, "C-rich": {"r²SCAN": 2.27, "PBEsol": 2.63, "RPBE": 2.19, "optB86b-vdW": 2.49}}, "activation energy with equilibrium vacancies, eV": {"Mo-rich": {"r²SCAN": 5.05, "PBEsol": 5.6, "RPBE": 4.99, "optB86b-vdW": 5.29}, "C-rich": {"r²SCAN": 4.79, "PBEsol": 5.3, "RPBE": 4.72, "optB86b-vdW": 5.01}}, "binding energy of the lowest pair, eV": {"r²SCAN": -0.01, "PBEsol": -0.01, "RPBE": -0.01, "optB86b-vdW": -0.01}, "activation energy at a fixed concentration of vacancies, eV": {"r²SCAN": 2.52, "PBEsol": 2.67, "RPBE": 2.53, "optB86b-vdW": 2.52}, "r²SCAN binding energy of a pair 5.21 Å apart, partly with the quicker settings, eV": -0.01, "the path's highest hop that moves the guest": {"in which": "the guest moves 3.2 Å", "its top over the lowest pair, eV": {"r²SCAN": 2.26, "PBEsol": 2.49, "RPBE": 2.36, "optB86b-vdW": 2.33}}, "directions": "That barrier is for travel along [0 0 1] or any equivalent. A vacancy that goes further than 5.6 Å from the guest wasn't tried, and might open more directions at that barrier.", "migration barrier within the (0 1 0) plane or any equivalent (an upper bound), eV": {"r²SCAN": 2.54, "PBEsol": 2.68, "RPBE": 2.55, "optB86b-vdW": 2.56}, "migration barrier in all three dimensions (an upper bound), eV": {"r²SCAN": 2.6, "PBEsol": 2.78, "RPBE": 2.61, "optB86b-vdW": 2.62}, "agreement": "r²SCAN, PBEsol, RPBE and optB86b-vdW put the migration barrier from 2.51 to 2.66 eV, a spread of 6% of r²SCAN's value."}, "rates": {"about": "Each is log₁₀ of a rate in s⁻¹, as ν exp(−E/kT) with that functional's energy. ν is 3.5 THz, the frequency in a sine-shaped well of the limiting hop's r²SCAN height, length and mass. That leaves out the entropy and the number of equivalent hops, which can add two or more decades, and an error of 0.1 eV is 0.75 decades at 400 °C.", "one pair's passages over the highest saddle": {"100 °C": {"r²SCAN": -21.4, "PBEsol": -23.4, "RPBE": -21.5, "optB86b-vdW": -21.3}, "400 °C": {"r²SCAN": -6.3, "PBEsol": -7.4, "RPBE": -6.3, "optB86b-vdW": -6.2}, "800 °C": {"r²SCAN": 0.7, "PBEsol": 0.1, "RPBE": 0.7, "optB86b-vdW": 0.8}}}, "the lowest form, in r²SCAN": {"form": "The guest is on a site of Mo, 0.02 Å from its centre. Empty site: Mo (5.6 Å from the guest).", "guest's nearest atoms' distances, Å": {"C": [2.03, 2.04, 2.08]}, "guest's Bader charge, e": 1.19, "guest's Bader volume, Å³": 9.9, "guest's moment, μB": 0.0, "relaxation volume, Å³": -6.5, "atoms around the guest (x y z from it, Å)": "C -1.15 -0.02 1.67; C -1.15 1.43 -0.88; C 1.13 -1.50 -0.90; Mo 2.33 1.46 0.82; Mo -2.38 1.46 0.81; Mo 2.36 -1.55 0.79; Mo -2.36 -1.55 0.81; Mo 2.31 0.00 -1.84; Mo 0.01 1.46 2.59; Mo -2.40 -0.01 -1.78; Mo 0.02 1.46 -2.61; Mo -0.03 3.01 -0.01; Mo -0.04 -1.56 2.60; Mo -0.05 -1.56 -2.61; Mo -0.03 -3.04 -0.02"}, "the highest saddle, in r²SCAN": {"on a hop in which": "an atom of Mo moves 3.09 Å", "that atom's nearest atoms' distances, Å": {"C": [2.36, 2.39, 2.47, 2.48, 2.76, 2.95], "V": [2.53], "Mo": [2.63, 2.79, 2.8, 3.02]}, "guest's nearest atoms' distances, Å": {"C": [2.02, 2.06, 2.06], "Mo": [2.53]}, "guest's Bader charge, e": 1.16, "guest's Bader volume, Å³": 9.5, "guest's moment, μB": 0.0, "relaxation volume, Å³": -10.4, "atoms around the guest (x y z from it, Å)": "C -1.19 0.03 1.63; C -0.95 1.46 -1.09; C 1.21 -1.30 -1.05; Mo 1.24 0.84 -2.04; Mo 2.29 1.49 0.71; Mo -2.34 1.50 0.67; Mo 2.32 -1.52 0.72; Mo -2.35 -1.51 0.73; Mo 0.01 1.51 2.52; Mo -0.03 -2.95 -0.12; Mo -0.06 -1.53 2.53; Mo -2.34 0.07 -1.85; Mo -0.01 3.02 -0.12; Mo -0.07 -1.55 -2.68"}, "path": {"about": "Energies here are r²SCAN's with the quicker settings, over form A, which is the lowest with the final ones. These hops can be repeated without end, and each round advances the guest by 2.6 Å along [0 0 1] on average.", "forms": {"A": {"energy, eV": 0.0, "form": "The guest is on a site of Mo, 0.02 Å from its centre. Empty site: Mo (5.6 Å from the guest)."}, "B": {"energy, eV": 0.02, "form": "The guest is on a site of Mo, 0.03 Å from its centre. Empty site: Mo (5.6 Å from the guest)."}, "C": {"energy, eV": 0.04, "form": "The guest is on a site of Mo, 0.17 Å from its centre. Empty site: Mo (3.0 Å from the guest)."}, "D": {"energy, eV": 0.03, "form": "The guest is on a site of Mo, 0.05 Å from its centre. Empty site: Mo (4.2 Å from the guest)."}, "E": {"energy, eV": 0.09, "form": "The guest is on a site of Mo, 0.08 Å from its centre. Empty site: Mo (3.0 Å from the guest)."}, "F": {"energy, eV": 0.14, "form": "The guest is on a site of Mo, 0.02 Å from its centre. Empty site: Mo (2.9 Å from the guest)."}}, "hops": [{"from": "B", "to": "C", "in which": "an atom of Mo moves 2.91 Å", "top, eV": 2.45}, {"from": "C", "to": "C", "in which": "the guest moves 3.2 Å", "top, eV": 2.38}, {"from": "C", "to": "B", "in which": "an atom of Mo moves 2.91 Å", "top, eV": 2.45}, {"from": "B", "to": "D", "in which": "an atom of Mo moves 2.83 Å", "top, eV": 2.45}, {"from": "D", "to": "E", "in which": "an atom of Mo moves 2.9 Å", "top, eV": 2.39}, {"from": "E", "to": "F", "in which": "an atom of Mo moves 3.09 Å", "top, eV": 2.47}, {"from": "F", "to": "F", "in which": "the guest moves 2.9 Å", "top, eV": 2.04}, {"from": "F", "to": "E", "in which": "an atom of Mo moves 3.09 Å", "top, eV": 2.47}, {"from": "E", "to": "D", "in which": "an atom of Mo moves 2.9 Å", "top, eV": 2.39}, {"from": "D", "to": "B", "in which": "an atom of Mo moves 2.83 Å", "top, eV": 2.45}]}, "notes_on_the_results": {"doubts": ["The final run for another saddle fell 0.16 eV into another electronic or magnetic state, and the atoms weren't relaxed again."]}, "run_times": ["r²SCAN relaxation of the perfect supercell, in our DFT code (144 atoms): 133 s on 16 vCPUs (AMD EPYC).", "r²SCAN single points at the full cutoff, on the fine mesh with a search for lower electronic states, and on the coarse mesh, in our DFT code, 2 runs (143 to 144 atoms): 696 to 727 s each on 32 vCPUs (AMD EPYC).", "single points in PBEsol, RPBE, optB86b-vdW, in our DFT code, 2 runs (143 to 144 atoms): 348 to 395 s each on 8 vCPUs (AMD EPYC).", "relaxations of a reference crystal or molecule in each functional, in our DFT code, 8 runs (1 to 12 atoms): 5 to 66 s each on 8 vCPUs (AMD EPYC, Intel Xeon).", "a search for forms and paths with the learned potential PET-OMat-S 1.0, which only proposes structures (143 atoms): 2,414 s on 8 vCPUs (AMD EPYC).", "a stretch of the search for the lowest path, which is many r²SCAN relaxations and elastic bands, in our DFT code (143 atoms): 640 s on one H100.", "r²SCAN single points at the full cutoff, on the fine mesh with a search for lower electronic states, and on the coarse mesh, in our DFT code, 13 runs (143 to 144 atoms): 44 to 66 s each on one H100.", "single points in PBEsol, RPBE, optB86b-vdW, in our DFT code, 2 runs (143 to 144 atoms): 12 to 131 s each on one H100.", "a search for single sites' forms with the learned potential PET-OMat-S 1.0, which only proposes structures, 2 runs (143 to 144 atoms): 61 to 343 s each on 4 vCPUs (Intel Xeon).", "r²SCAN relaxations of one site, in our DFT code, 2 runs (143 to 144 atoms): 449 to 1,645 s each on 8 vCPUs (AMD EPYC, AMD EPYC 9755)."]}